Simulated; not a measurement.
{"material": "HfPt₃ on β-Ga₂O₃(100)", "family": "contacts to zinc oxide and gallium oxide", "design": {"semiconductor": "beta-Ga2O3", "face": "(100)", "contact": "HfPt3"}, "name": "HfPt₃ on β-Ga₂O₃(100)", "semiconductor": "beta-Ga2O3", "semiconductor_face": "(100)", "contact": "HfPt3", "contact_structure": "relaxed from COD 1523507", "contact_space_group": "P6_3/mmc", "spin": "none, so any magnetic order is left out", "terminating_element": null, "segregated_element": null, "method": "Periodic cells of alternating semiconductor and contact, each with two interfaces and its own orientation of the contact, which takes the strain. The learned potential PET-MAD chose each cell's endings and arrangement. The DFT code then relaxed all but the semiconductor's middle in r²SCAN (PAW, 480 eV). A barrier joins r²SCAN's Fermi level to the bulk's HSE06 band edges through the electrostatic potential in that middle. It and the interface energy are means of the cell's two interfaces. The interface energy is against the bulk semiconductor and the strained contact, whose strain energy is the learned potential's, at the chemical potentials given, which are in the middle of any range that is left free, and against the pure element for any added atoms. That with no reservoir has each cell at the potentials that favour it least, of those that the two crystals allow. A relaxation has settled once its forces are under 0.12 eV/Å and the next step promises under 0.03 eV, or once they are under 0.35 eV/Å and two steps have gained under 0.03 eV.", "check_against_measurements": {"summary": "This method failed its comparison with measurements on such contacts. Against published electron barriers of 28 contacts on ZnO and β-Ga₂O₃, it was 0.57 eV off (root mean square), and 0.28 eV too low on average. The difference between two contacts was 0.75 eV off, which is worse than the 0.25 eV of predicting none, as it makes barriers vary with the metal far more than measured ones do. Compounds and interface energies are unchecked. That comparison came before the search was made to favour stoichiometric faces, and a rerun of most of its cases was still worse than predicting none. The calculated gaps of ZnO and β-Ga₂O₃ are only 2.50 and 4.19 eV, against a measured 3.35 (as quoted in Allen's thesis, University of Canterbury, 2008) and 4.88 (as quoted by Mock et al., Physical Review B 96, 245205, 2017), so hole barriers are probably too low. So these values are this method's, and aren't known to be a real contact's.", "properties": {}}, "notes": ["every interface is clean and at 0 K; the search lets the outer 3 to 4 Å of each crystal mix, which for a reactive metal can take up most or all of the contact, as that may be only 11 Å thick", "the search is short and can miss the lowest arrangement, and the barriers have no image lowering or band bending", "the k-mesh is shifted to leave out the zone's centre, so states at a band's very edge aren't sampled; a negative barrier means that the Fermi level lies in the band, and its size is rough", "in choosing the cells, any more or less O than a stoichiometric face has was priced at whichever end of the semiconductor's range of chemical potentials favours it least"], "caution": "Some of these results are doubtful; see the notes after them.", "electron_barrier_eV": 0.85, "hole_barrier_eV": 3.34, "hse06_band_gap_eV": 4.19, "interface_energy_J_per_m2": 0.12, "interface_energy_with_no_reservoir_J_per_m2": 2.05, "values_are": "means over the cells", "cells_without_a_result": 0, "barrier_standard_error_eV": 0.42, "barrier_standard_error_is": "from the difference between a cell's two interfaces", "chemical_potentials_against_the_elements_eV": {"Ga": -2.61, "O": -1.74, "Hf": -2.3, "Pt": -0.77}, "cells": [{"contact_face": "(10-10)", "contact_strains_percent": [2.5, -1.6], "area_angstrom2": 52.9, "formula": "Ga47Hf14O73Pt31", "electron_barrier_eV": 0.85, "hole_barrier_eV": 3.34, "interface_energy_J_per_m2": 0.12, "rough_electron_barriers_at_the_semiconductors_upper_and_lower_faces_from_the_field_in_its_middle_eV": [1.27, 0.43], "k_mesh": [6, 4, 1], "largest_force_eV_per_angstrom": 0.162, "relaxation_settled": true, "thickest_mixed_layer_angstrom": 1.7, "contact_atoms": 45, "contact_atoms_over_3.6_angstrom_from_the_semiconductors": 26, "structure_from_the_learned_potential": {"lattice_angstrom": [[0.0, 5.808, 0.0], [-9.115, 0.0, 0.0], [-0.157, 1.626, 39.001]], "species": ["Pt", "Pt", "Hf", "Hf", "Pt", "Pt", "Pt", "Pt", "Pt", "Hf", "Ga", "Ga", "Hf", "O", "O", "O", "O", "O", "Ga", "O", "Ga", "Ga", "O", "Ga", "Ga", "O", "Ga", "O", "O", "O", "O", "O", "O", "O", "O", "O", "O", "Ga", "Ga", "Ga", "Ga", "Ga", "Ga", "O", "O", "O", "O", "O", "O", "Ga", "Ga", "Ga", "Ga", "Ga", "Ga", "O", "O", "O", "O", "O", "O", "O", "O", "O", "O", "O", "O", "Ga", "Ga", "Ga", "Ga", "Ga", "Ga", "O", "O", "O", "O", "O", "O", "Ga", "Ga", "Ga", "Ga", "Ga", "Ga", "O", "O", "O", "O", "O", "O", "O", "O", "O", "O", "O", "O", "Ga", "Ga", "Ga", "Ga", "Ga", "Ga", "O", "O", "O", "O", "O", "O", "Ga", "Ga", "Ga", "Ga", "O", "O", "O", "Ga", "Ga", "O", "O", "O", "O", "O", "O", "Hf", "O", "Hf", "O", "Ga", "Ga", "O", "O", "Ga", "Pt", "Pt", "Pt", "Hf", "Pt", "Hf", "Pt", "Pt", "Hf", "Pt", "Pt", "Pt", "Pt", "Pt", "Pt", "Hf", "Pt", "Pt", "Pt", "Pt", "Hf", "Hf", "Pt", "Pt", "Hf", "Pt", "Pt", "Pt", "Pt", "Pt", "Pt", "Hf"], "cartesian_positions_angstrom": [[-7.868, 2.332, -13.67], [-7.877, 5.337, -13.473], [-0.981, 3.856, -12.731], [-5.623, 3.862, -12.755], [-5.709, 0.972, -12.638], [-0.842, 1.027, -12.415], [-3.264, 5.397, -11.99], [-3.318, 2.456, -11.781], [-7.771, 3.216, -11.147], [-7.739, -0.049, -10.542], [-5.207, 1.536, -10.301], [-3.166, 4.232, -9.924], [-1.62, 1.312, -9.801], [-6.168, 0.188, -9.293], [-0.106, 0.108, -9.194], [-5.715, 2.829, -8.978], [-0.409, 2.757, -8.908], [-2.923, 0.026, -8.884], [-7.609, 2.937, -8.519], [-2.942, 2.938, -8.547], [-4.576, 2.96, -7.572], [-1.406, 3.063, -7.403], [-7.604, 4.488, -7.393], [-6.158, -0.006, -7.227], [-9.008, 0.005, -7.125], [-7.6, 1.402, -7.142], [-3.056, -0.018, -6.971], [-4.612, 4.64, -6.964], [-1.447, 4.698, -6.78], [-4.566, 1.312, -6.834], [-1.507, 1.344, -6.823], [-3.051, 0.172, -5.019], [0.093, 0.163, -5.093], [-6.151, 0.14, -5.132], [-3.038, 2.77, -4.931], [0.0, 2.77, -4.931], [-6.076, 2.77, -4.931], [-1.519, 1.561, -4.864], [-7.596, 1.561, -4.864], [-4.557, 1.561, -4.864], [-3.038, 4.38, -4.054], [0.0, 4.38, -4.054], [-6.076, 4.38, -4.054], [-1.519, 4.423, -3.02], [-7.596, 4.423, -3.02], [-4.557, 4.423, -3.02], [-1.519, 1.426, -2.931], [-7.596, 1.426, -2.931], [-4.557, 1.426, -2.931], [0.0, 1.469, -1.897], [-6.076, 1.469, -1.897], [-3.038, 1.469, -1.897], [-1.519, 4.288, -1.087], [-7.596, 4.288, -1.087], [-4.557, 4.288, -1.087], [0.0, 3.079, -1.02], [-6.076, 3.079, -1.02], [-3.038, 3.079, -1.02], [0.0, 5.69, -0.913], [-6.076, 5.69, -0.913], [-3.038, 5.69, -0.913], [-1.519, 4.504, 0.913], [-7.596, 4.504, 0.913], [-4.557, 4.504, 0.913], [-1.519, 1.308, 1.02], [-7.596, 1.308, 1.02], [-4.557, 1.308, 1.02], [0.0, 0.099, 1.087], [-6.076, 0.099, 1.087], [-3.038, 0.099, 1.087], [-1.519, 2.918, 1.897], [-7.596, 2.918, 1.897], [-4.557, 2.918, 1.897], [0.0, 2.961, 2.931], [-6.076, 2.961, 2.931], [-3.038, 2.961, 2.931], [0.0, 5.772, 3.02], [-6.076, 5.772, 3.02], [-3.038, 5.772, 3.02], [-7.596, 0.006, 4.054], [-4.557, 0.006, 4.054], [-1.519, 0.006, 4.054], [0.0, 2.826, 4.864], [-6.076, 2.826, 4.864], [-3.038, 2.826, 4.864], [-7.596, 1.616, 4.931], [-4.557, 1.616, 4.931], [-1.519, 1.616, 4.931], [-7.596, 4.23, 5.05], [-4.557, 4.23, 5.05], [-1.519, 4.228, 5.048], [-6.08, 3.054, 6.883], [-0.007, 3.047, 6.889], [-3.027, 3.045, 6.889], [-0.002, 5.662, 6.95], [-3.036, 5.661, 6.954], [-6.079, 5.665, 6.972], [-4.558, 4.459, 7.024], [-7.6, 4.458, 7.029], [-1.52, 4.457, 7.029], [-9.104, 1.453, 7.84], [-3.043, 1.452, 7.846], [-6.074, 1.466, 7.852], [-7.598, 1.49, 8.897], [-1.513, 1.373, 8.893], [-4.553, 1.484, 8.893], [-4.546, 4.375, 8.966], [-7.615, 4.403, 8.981], [-1.517, 4.342, 8.995], [-6.075, 4.507, 9.974], [-3.046, 4.29, 9.989], [-9.112, 4.338, 10.019], [-1.49, 1.545, 10.786], [-3.044, 2.652, 10.826], [-9.089, 2.702, 10.865], [-6.053, 0.296, 10.859], [-7.493, 1.629, 10.838], [-4.663, 1.648, 10.845], [-6.08, 2.943, 10.966], [-0.082, 0.032, 11.149], [-3.044, 5.741, 11.178], [-1.535, 1.433, 12.798], [-7.507, 1.295, 12.826], [-4.6, 1.504, 12.895], [-3.218, 5.859, 13.212], [-8.913, 3.965, 13.402], [-9.067, 0.101, 13.283], [-2.919, 3.773, 13.425], [-6.11, 1.659, 13.968], [-1.245, 2.959, 13.98], [-4.731, 5.305, 14.582], [-1.671, 5.647, 14.578], [-3.876, 3.513, 14.983], [-7.997, 1.165, 15.733], [-8.015, 4.107, 15.732], [-5.625, 2.495, 16.315], [-5.642, 5.461, 16.387], [-1.26, 2.616, 16.423], [-1.228, 5.519, 16.487], [-3.436, 3.989, 17.379], [-3.435, 1.167, 17.38], [-8.049, 2.65, 18.063], [-8.015, 5.478, 18.152], [-5.758, 1.155, 18.889], [-1.162, 1.165, 18.946], [-5.742, 4.036, 18.908], [-1.184, 4.045, 18.991], [-3.468, 2.606, 19.79], [-3.466, 5.536, 19.732], [-8.008, 4.072, 20.566], [-8.013, 1.11, 20.536], [-1.183, 5.511, 21.408], [-5.736, 5.509, 21.38], [-5.747, 2.583, 21.366], [-1.176, 2.588, 21.391], [-3.457, 1.133, 22.242], [-3.459, 4.072, 22.219], [-8.018, 5.498, 23.045], [-8.021, 2.558, 23.009], [-5.72, 4.045, 23.835], [-1.2, 4.042, 23.858], [-5.737, 1.141, 23.877], [-1.183, 1.142, 23.895], [-3.453, 5.477, 24.621], [-3.444, 2.641, 24.701]]}, "structure_relaxed_in_r2scan": {"lattice_angstrom": [[0.0, 5.808, 0.0], [-9.115, 0.0, 0.0], [-0.115, 1.544, 38.98]], "species": ["Pt", "Pt", "Hf", "Hf", "Pt", "Pt", "Pt", "Pt", "Pt", "Hf", "Ga", "Ga", "Hf", "O", "O", "O", "O", "O", "Ga", "O", "Ga", "Ga", "O", "Ga", "Ga", "O", "Ga", "O", "O", "O", "O", "O", "O", "O", "O", "O", "O", "Ga", "Ga", "Ga", "Ga", "Ga", "Ga", "O", "O", "O", "O", "O", "O", "Ga", "Ga", "Ga", "Ga", "Ga", "Ga", "O", "O", "O", "O", "O", "O", "O", "O", "O", "O", "O", "O", "Ga", "Ga", "Ga", "Ga", "Ga", "Ga", "O", "O", "O", "O", "O", "O", "Ga", "Ga", "Ga", "Ga", "Ga", "Ga", "O", "O", "O", "O", "O", "O", "O", "O", "O", "O", "O", "O", "Ga", "Ga", "Ga", "Ga", "Ga", "Ga", "O", "O", "O", "O", "O", "O", "Ga", "Ga", "Ga", "Ga", "O", "O", "O", "Ga", "Ga", "O", "O", "O", "O", "O", "O", "Hf", "O", "Hf", "O", "Ga", "Ga", "O", "O", "Ga", "Pt", "Pt", "Pt", "Hf", "Pt", "Hf", "Pt", "Pt", "Hf", "Pt", "Pt", "Pt", "Pt", "Pt", "Pt", "Hf", "Pt", "Pt", "Pt", "Pt", "Hf", "Hf", "Pt", "Pt", "Hf", "Pt", "Pt", "Pt", "Pt", "Pt", "Pt", "Hf"], "cartesian_positions_angstrom": [[-7.9, 2.358, -13.67], [-7.905, 5.426, -13.527], [-1.017, 3.922, -12.778], [-5.648, 3.934, -12.797], [-5.71, 1.018, -12.685], [-0.884, 1.07, -12.43], [-3.28, 5.428, -12.053], [-3.346, 2.485, -11.812], [-7.783, 3.338, -11.234], [-7.761, 0.048, -10.57], [-5.265, 1.632, -10.358], [-3.169, 4.273, -9.968], [-1.64, 1.343, -9.825], [-6.212, 0.28, -9.311], [-0.105, 0.152, -9.211], [-5.705, 2.883, -8.994], [-0.407, 2.755, -8.932], [-2.915, 0.042, -8.902], [-7.61, 3.274, -8.801], [-2.936, 2.951, -8.578], [-4.572, 2.98, -7.598], [-1.39, 3.074, -7.438], [-7.605, 4.516, -7.387], [-6.167, 0.048, -7.211], [-9.006, 0.043, -7.1], [-7.596, 1.335, -6.97], [-3.055, -0.005, -6.986], [-4.618, 4.666, -6.987], [-1.441, 4.709, -6.801], [-4.553, 1.34, -6.833], [-1.51, 1.366, -6.816], [-3.05, 0.173, -5.014], [0.048, 0.166, -5.031], [-6.105, 0.148, -5.063], [-3.038, 2.77, -4.931], [0.0, 2.77, -4.931], [-6.076, 2.77, -4.931], [-1.519, 1.561, -4.864], [-7.596, 1.561, -4.864], [-4.557, 1.561, -4.864], [-3.038, 4.38, -4.054], [0.0, 4.38, -4.054], [-6.076, 4.38, -4.054], [-1.519, 4.423, -3.02], [-7.596, 4.423, -3.02], [-4.557, 4.423, -3.02], [-1.519, 1.426, -2.931], [-7.596, 1.426, -2.931], [-4.557, 1.426, -2.931], [0.0, 1.469, -1.897], [-6.076, 1.469, -1.897], [-3.038, 1.469, -1.897], [-1.519, 4.288, -1.087], [-7.596, 4.288, -1.087], [-4.557, 4.288, -1.087], [0.0, 3.079, -1.02], [-6.076, 3.079, -1.02], [-3.038, 3.079, -1.02], [0.0, 5.69, -0.913], [-6.076, 5.69, -0.913], [-3.038, 5.69, -0.913], [-1.519, 4.504, 0.913], [-7.596, 4.504, 0.913], [-4.557, 4.504, 0.913], [-1.519, 1.308, 1.02], [-7.596, 1.308, 1.02], [-4.557, 1.308, 1.02], [0.0, 0.099, 1.087], [-6.076, 0.099, 1.087], [-3.038, 0.099, 1.087], [-1.519, 2.918, 1.897], [-7.596, 2.918, 1.897], [-4.557, 2.918, 1.897], [0.0, 2.961, 2.931], [-6.076, 2.961, 2.931], [-3.038, 2.961, 2.931], [0.0, 5.772, 3.02], [-6.076, 5.772, 3.02], [-3.038, 5.772, 3.02], [-7.596, 0.006, 4.054], [-4.557, 0.006, 4.054], [-1.519, 0.006, 4.054], [0.0, 2.826, 4.864], [-6.076, 2.826, 4.864], [-3.038, 2.826, 4.864], [-7.596, 1.616, 4.931], [-4.557, 1.616, 4.931], [-1.519, 1.616, 4.931], [-7.596, 4.224, 5.031], [-4.558, 4.224, 5.031], [-1.52, 4.224, 5.029], [-6.079, 3.048, 6.871], [-0.008, 3.044, 6.874], [-3.028, 3.041, 6.875], [-0.003, 5.662, 6.931], [-3.036, 5.66, 6.934], [-6.078, 5.664, 6.95], [-4.556, 4.456, 7.022], [-7.598, 4.456, 7.028], [-1.519, 4.455, 7.031], [-9.107, 1.449, 7.842], [-3.048, 1.446, 7.849], [-6.075, 1.457, 7.859], [-7.601, 1.487, 8.883], [-1.517, 1.381, 8.878], [-4.555, 1.479, 8.885], [-4.54, 4.377, 8.947], [-7.617, 4.405, 8.959], [-1.516, 4.353, 8.981], [-6.074, 4.488, 9.961], [-3.044, 4.29, 9.989], [-9.11, 4.355, 10.021], [-1.486, 1.535, 10.786], [-3.043, 2.642, 10.795], [-9.096, 2.71, 10.832], [-6.052, 0.285, 10.82], [-7.512, 1.603, 10.844], [-4.662, 1.633, 10.864], [-6.086, 2.922, 10.927], [-0.056, 0.071, 11.109], [-3.044, 5.741, 11.17], [-1.536, 1.432, 12.781], [-7.502, 1.307, 12.8], [-4.607, 1.496, 12.881], [-3.223, 5.851, 13.224], [-8.933, 4.017, 13.336], [-9.066, 0.142, 13.314], [-2.926, 3.783, 13.397], [-6.124, 1.678, 13.97], [-1.231, 2.986, 13.948], [-4.745, 5.288, 14.566], [-1.68, 5.649, 14.585], [-3.857, 3.49, 14.969], [-7.975, 1.127, 15.751], [-7.981, 4.003, 15.731], [-5.621, 2.464, 16.303], [-5.63, 5.428, 16.373], [-1.226, 2.569, 16.377], [-1.211, 5.472, 16.494], [-3.424, 3.912, 17.351], [-3.427, 1.137, 17.346], [-8.022, 2.62, 18.07], [-8.005, 5.457, 18.183], [-5.757, 1.127, 18.866], [-1.143, 1.136, 18.92], [-5.731, 4.013, 18.889], [-1.167, 4.013, 18.959], [-3.457, 2.565, 19.737], [-3.454, 5.493, 19.662], [-7.999, 4.043, 20.55], [-8.002, 1.066, 20.53], [-1.173, 5.475, 21.371], [-5.722, 5.477, 21.343], [-5.733, 2.554, 21.329], [-1.169, 2.554, 21.361], [-3.446, 1.087, 22.185], [-3.447, 4.046, 22.165], [-8.006, 5.463, 23.025], [-8.011, 2.531, 22.988], [-5.706, 4.013, 23.792], [-1.19, 4.005, 23.824], [-5.712, 1.116, 23.826], [-1.178, 1.12, 23.852], [-3.445, 5.457, 24.525], [-3.433, 2.603, 24.616]]}}], "notes_on_the_results": {"notes": ["in cell 1 one or more of the contact's atoms have at least four O neighbours, as in their oxide, which the mixed layer's thickness can miss; the barrier is that of this reacted interface", "in its cell the two crystals have mixed, so the interface isn't abrupt: the barrier there is that of the mixed layer found, and not of the contact's own crystal and face, and the interface energy includes the heat of that reaction, as far as this thin cell and short search let it go", "the search could add or remove atoms at the chemical potentials given, as if from a reservoir, and the interface energy includes what that gained; had the two crystals been their only source, with pure elements left over, the same cells would give 2.05 J/m², or less if those elements reacted in turn", "the valence edge is the highest level on the k-mesh, without spin–orbit coupling, so the gap and the hole barrier may be a little over this method's converged values"]}, "run_times": ["structure search with the learned potential PET-MAD (165 atoms): 850 s on 16 vCPUs (AMD EPYC).", "r²SCAN relaxation (165 atoms): 333 s on 16 vCPUs (AMD EPYC).", "r²SCAN single point (165 atoms): 2,458 s on 16 vCPUs (AMD EPYC)."]}